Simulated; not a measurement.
{"material": "monolayer MoSe₂ on Ta(110)", "family": "contacts to monolayer semiconductors", "design": {"channel": "MoSe2", "contact": "Ta", "face": null}, "system": "monolayer MoSe₂ on Ta(110)", "channel": "MoSe₂", "contact": "Ta", "contact_structure": "bcc", "contact_face": "(110)", "method": "One unstrained sheet on a slab of the contact, relaxed in r²SCAN+rVV10 by our DFT code, with 0.1 eV of Gaussian smearing, from a structure that the learned potential PET-MAD had chosen and relaxed. The free sheet's HSE06 band edges, with spin–orbit shifts from r²SCAN in VASP, are placed by the electrostatic potential at the sheet's innermost atoms. The values are the cells' weighted mean.", "check_against_measurements": {"summary": "Against published spectra of 18 monolayers on clean conductors (such as those of Bruix et al.), hole barriers were 0.20 eV off (root mean square, and 0.64 at worst), and the change from one channel to another 0.13 eV off, while three monolayer transistors' electron barriers (Xing et al. and Liu et al.) were 0.16 to 0.63 eV under the calculated ones. The change from one contact to another is much less sure: in those spectra it was 0.23 eV off, no better than predicting no change (0.20), and in devices, mostly of thicker flakes that were calculated as one sheet, it was 0.34 eV off against 0.42, a gain that rests on one laboratory's series, with only 5 of 14 large calculated changes measured at half their size or more. One more measured contact gave no result, as its relaxation didn't settle. A later comparison, with one spectrum each of MoSSe, WSSe, PtTe₂, phosphorene, arsenene and PbI₂ (such as that of Sakano et al.), was worse: their hole barriers were 0.38 eV off (0.73 for phosphorene), and a change of channel 0.41 eV, against 0.73 for predicting none. Beyond those, only the dichalcogenides of Mo and W, PtSe₂, InSe and GaSe were compared. The other properties, the metallic compounds and most of the other contacts weren't.", "properties": {"electron barrier": {"bar": "missed, with an error of 0.23 eV in a change of contact in spectra, against 0.20 for predicting no change, though it met the bar in devices and, over all the spectra, for a change of channel", "least_change_taken_as_resolved": "0.45 eV"}, "hole barrier": {"bar": "missed, with an error of 0.23 eV in a change of contact in spectra, against 0.20 for predicting no change, though it met the bar in devices and, over all the spectra, for a change of channel", "least_change_taken_as_resolved": "0.45 eV"}}, "failed": {"a barrier's change between two contacts, against spectra": "an error in a change of 0.23 eV, against a bar of 0.40 and 0.20 for predicting no change, though it beat that against devices"}}, "limits": "This is an ideal, clean and static contact to an undoped sheet, unlike a metal that is evaporated straight onto one. The free sheet's edges are moved rigidly, which leaves out the contact's screening of the gap and the mixing of their states. Barriers read from transistors can be far lower. Only pure Fe, Co and Ni have spin, and no charge density wave is looked for, though a contact's free top layer can relax into one. The sheet can shift one thin slab's work function by up to about 0.3 eV.", "caution": "Some of these results are doubtful; see the notes after them.", "definitions": "The electron barrier is the sheet's conduction edge less the Fermi level, and the hole barrier the Fermi level less its valence edge. The spacing is between the two facing planes of atoms. The work of separation parts the two without letting either relax.", "free_sheet": {"structure": "2H", "lattice_A": [3.304, 3.304], "ionisation_energy_eV": 5.622, "electron_affinity_eV": 3.817}, "values": {"electron_barrier_eV": 0.833, "hole_barrier_eV": 0.972, "work_function_of_slab_underside_eV": 4.887, "vacuum_level_change_on_adding_sheet_eV": -0.329, "rigid_work_of_separation_J_per_m2": 1.812, "spacing_between_outer_planes_A": 2.362}, "cells": [{"contact_thickness": "4 planes", "contact_strains": [0.023, 0.0024], "area_A2": 47.26, "weight": 0.5, "values": {"electron_barrier_eV": 0.835, "hole_barrier_eV": 0.97, "work_function_of_slab_underside_eV": 4.883, "vacuum_level_change_on_adding_sheet_eV": -0.326, "rigid_work_of_separation_J_per_m2": 1.808, "spacing_between_outer_planes_A": 2.361}, "largest_force_eV_per_A": 0.02, "structure_from_learned_potential": {"cell_A": [[0.0, 5.722, 0.0], [-8.259, -2.861, 0.0], [0.0, 0.0, 26.552]], "symbols": ["Mo", "Se", "Se", "Mo", "Se", "Se", "Mo", "Se", "Se", "Mo", "Se", "Se", "Mo", "Se", "Se", "Ta", "Ta", "Ta", "Ta", "Ta", "Ta", "Ta", "Ta", "Ta", "Ta", "Ta", "Ta", "Ta", "Ta", "Ta", "Ta", "Ta", "Ta", "Ta", "Ta", "Ta", "Ta", "Ta", "Ta"], "positions_A": [[-14.695, 3.252, 17.866], [-14.714, 5.15, 19.497], [-14.708, 5.158, 15.937], [-11.438, 3.231, 17.907], [-11.457, 5.162, 19.537], [-11.386, 5.156, 16.277], [-13.096, 6.126, 17.855], [-13.091, 8.0, 19.524], [-13.028, 8.041, 16.02], [-8.094, 3.229, 17.864], [-8.066, 5.129, 19.529], [-8.124, 5.177, 16.241], [-9.746, 6.123, 17.937], [-9.744, 8.054, 19.552], [-9.793, 7.976, 16.195], [-5.495, 0.923, 13.833], [-2.786, 1.945, 13.746], [0.013, 2.84, 13.726], [-5.493, -1.932, 13.79], [-2.735, -0.933, 13.828], [-0.006, 0.004, 13.927], [-6.883, 1.907, 11.555], [-4.13, 2.861, 11.555], [-1.376, 3.815, 11.555], [-6.883, -0.954, 11.555], [-4.13, 0.0, 11.555], [-1.376, 0.954, 11.555], [0.0, 0.0, 9.183], [-5.506, -1.907, 9.183], [-2.753, -0.954, 9.183], [0.0, 2.861, 9.183], [-5.506, 0.954, 9.183], [-2.753, 1.907, 9.183], [-1.376, 0.954, 7.0], [-6.883, -0.954, 7.0], [-4.13, 0.0, 7.0], [-1.376, 3.815, 7.0], [-6.883, 1.907, 7.0], [-4.13, 2.861, 7.0]]}, "structure_after_dft": {"cell_A": [[0.0, 5.722, 0.0], [-8.259, -2.861, 0.0], [0.0, 0.0, 26.552]], "symbols": ["Mo", "Se", "Se", "Mo", "Se", "Se", "Mo", "Se", "Se", "Mo", "Se", "Se", "Mo", "Se", "Se", "Ta", "Ta", "Ta", "Ta", "Ta", "Ta", "Ta", "Ta", "Ta", "Ta", "Ta", "Ta", "Ta", "Ta", "Ta", "Ta", "Ta", "Ta", "Ta", "Ta", "Ta", "Ta", "Ta", "Ta"], "positions_A": [[-14.75, 3.235, 17.873], [-14.743, 5.152, 19.49], [-14.709, 5.153, 15.964], [-11.459, 3.226, 17.911], [-11.468, 5.144, 19.559], [-11.4, 5.14, 16.266], [-13.088, 6.106, 17.867], [-13.12, 7.995, 19.526], [-13.06, 8.015, 16.05], [-8.131, 3.251, 17.856], [-8.105, 5.134, 19.547], [-8.172, 5.18, 16.228], [-9.773, 6.114, 17.953], [-9.772, 8.046, 19.554], [-9.817, 7.976, 16.181], [-5.479, 0.942, 13.806], [-2.776, 1.946, 13.718], [0.018, 2.836, 13.694], [-5.493, -1.91, 13.768], [-2.737, -0.928, 13.784], [-0.015, 0.009, 13.894], [-6.883, 1.907, 11.527], [-4.13, 2.861, 11.527], [-1.376, 3.815, 11.527], [-6.883, -0.954, 11.527], [-4.13, 0.0, 11.527], [-1.376, 0.954, 11.527], [0.0, 0.0, 9.222], [-5.506, -1.907, 9.222], [-2.753, -0.954, 9.222], [0.0, 2.861, 9.222], [-5.506, 0.954, 9.222], [-2.753, 1.907, 9.222], [-1.376, 0.954, 7.037], [-6.883, -0.954, 7.037], [-4.13, 0.0, 7.037], [-1.376, 3.815, 7.037], [-6.883, 1.907, 7.037], [-4.13, 2.861, 7.037]]}}, {"contact_thickness": "5 planes", "contact_strains": [0.023, 0.0024], "area_A2": 47.26, "weight": 0.5, "values": {"electron_barrier_eV": 0.831, "hole_barrier_eV": 0.975, "work_function_of_slab_underside_eV": 4.89, "vacuum_level_change_on_adding_sheet_eV": -0.333, "rigid_work_of_separation_J_per_m2": 1.817, "spacing_between_outer_planes_A": 2.363}, "largest_force_eV_per_A": 0.032, "structure_from_learned_potential": {"cell_A": [[0.0, 5.722, 0.0], [-8.259, -2.861, 0.0], [0.0, 0.0, 28.858]], "symbols": ["Mo", "Se", "Se", "Mo", "Se", "Se", "Mo", "Se", "Se", "Mo", "Se", "Se", "Mo", "Se", "Se", "Ta", "Ta", "Ta", "Ta", "Ta", "Ta", "Ta", "Ta", "Ta", "Ta", "Ta", "Ta", "Ta", "Ta", "Ta", "Ta", "Ta", "Ta", "Ta", "Ta", "Ta", "Ta", "Ta", "Ta", "Ta", "Ta", "Ta", "Ta", "Ta", "Ta"], "positions_A": [[-9.75, 0.398, 20.244], [-9.747, 2.329, 21.858], [-9.798, 2.252, 18.503], [-6.438, 0.388, 20.174], [-6.458, 2.288, 21.803], [-6.451, 2.294, 18.247], [-8.097, 3.227, 20.17], [-8.07, 5.127, 21.836], [-8.127, 5.176, 18.549], [-3.182, 0.369, 20.214], [-3.2, 2.299, 21.845], [-3.131, 2.293, 18.584], [-4.838, 3.265, 20.163], [-4.834, 5.137, 21.834], [-4.773, 5.177, 18.332], [-5.492, 0.924, 16.141], [-2.786, 1.944, 16.053], [0.015, 2.843, 16.033], [-5.492, -1.931, 16.096], [-2.733, -0.934, 16.133], [-0.005, 0.006, 16.235], [-6.883, 1.907, 13.865], [-4.13, 2.861, 13.865], [-1.376, 3.815, 13.865], [-6.883, -0.954, 13.865], [-4.13, 0.0, 13.865], [-1.376, 0.954, 13.865], [0.0, 0.0, 11.536], [-5.506, -1.907, 11.536], [-2.753, -0.954, 11.536], [0.0, 2.861, 11.536], [-5.506, 0.954, 11.536], [-2.753, 1.907, 11.536], [-1.376, 0.954, 9.175], [-6.883, -0.954, 9.175], [-4.13, 0.0, 9.175], [-1.376, 3.815, 9.175], [-6.883, 1.907, 9.175], [-4.13, 2.861, 9.175], [-2.753, 1.907, 7.0], [0.0, 2.861, 7.0], [-5.506, 0.954, 7.0], [-2.753, -0.954, 7.0], [0.0, 0.0, 7.0], [-5.506, -1.907, 7.0]]}, "structure_after_dft": {"cell_A": [[0.0, 5.722, 0.0], [-8.259, -2.861, 0.0], [0.0, 0.0, 28.858]], "symbols": ["Mo", "Se", "Se", "Mo", "Se", "Se", "Mo", "Se", "Se", "Mo", "Se", "Se", "Mo", "Se", "Se", "Ta", "Ta", "Ta", "Ta", "Ta", "Ta", "Ta", "Ta", "Ta", "Ta", "Ta", "Ta", "Ta", "Ta", "Ta", "Ta", "Ta", "Ta", "Ta", "Ta", "Ta", "Ta", "Ta", "Ta", "Ta", "Ta", "Ta", "Ta", "Ta", "Ta"], "positions_A": [[-9.778, 0.392, 20.259], [-9.78, 2.325, 21.858], [-9.833, 2.258, 18.484], [-6.502, 0.365, 20.184], [-6.491, 2.294, 21.79], [-6.453, 2.296, 18.277], [-8.143, 3.259, 20.158], [-8.114, 5.132, 21.859], [-8.18, 5.185, 18.534], [-3.212, 0.366, 20.222], [-3.217, 2.287, 21.866], [-3.152, 2.283, 18.576], [-4.83, 3.259, 20.176], [-4.869, 5.138, 21.844], [-4.814, 5.163, 18.354], [-5.481, 0.944, 16.11], [-2.784, 1.949, 16.027], [0.008, 2.829, 15.995], [-5.495, -1.911, 16.076], [-2.731, -0.929, 16.082], [-0.01, 0.006, 16.206], [-6.883, 1.907, 13.824], [-4.13, 2.861, 13.824], [-1.376, 3.815, 13.824], [-6.883, -0.954, 13.824], [-4.13, 0.0, 13.824], [-1.376, 0.954, 13.824], [0.0, 0.0, 11.538], [-5.506, -1.907, 11.538], [-2.753, -0.954, 11.538], [0.0, 2.861, 11.538], [-5.506, 0.954, 11.538], [-2.753, 1.907, 11.538], [-1.376, 0.954, 9.225], [-6.883, -0.954, 9.225], [-4.13, 0.0, 9.225], [-1.376, 3.815, 9.225], [-6.883, 1.907, 9.225], [-4.13, 2.861, 9.225], [-2.753, 1.907, 7.042], [0.0, 2.861, 7.042], [-5.506, 0.954, 7.042], [-2.753, -0.954, 7.042], [0.0, 0.0, 7.042], [-5.506, -1.907, 7.042]]}}], "notes_on_the_results": {"notes": ["the sheet is chemically bound, by over 1 J/m², so mixed states may lie in its gap, and the barriers only say where the free sheet's edges would lie"]}, "run_times": ["starting structure from the learned potential PET-MAD, 2 runs (39 to 45 atoms): 22 s each on 16 vCPUs (Intel Xeon).", "r²SCAN+rVV10 relaxation in our DFT code, 2 runs (39 to 45 atoms): 235 to 305 s each on 16 vCPUs (AMD EPYC).", "r²SCAN+rVV10 single point in our DFT code, 2 runs (39 to 45 atoms): 105 to 136 s each on 16 vCPUs (AMD EPYC).", "r²SCAN+rVV10 single points on the whole and its two parts in our DFT code, 2 runs (39 to 45 atoms): 77 to 113 s each on 16 vCPUs (AMD EPYC)."]}